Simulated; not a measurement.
{"formula": "Ba2Si5N8", "space_group": "Pmn2_1", "property": "point defect", "of": {"defect": "Ni on Si's site", "site": ["Si", "4b", 0.2493, 0.6639, 0.1887]}, "method": {"name": "r²SCAN supercell at one k-point, searched from several starting structures in PBEsol, corrected for its size, and set against HSE06's band edges", "program": "VASP 6.6.1, with our DFT code for the band edges and the permittivity, and pydefect 0.10.1 for the correction", "known_error": "Twenty-nine levels of Ti to Cu, nearly all in tetrahedral semiconductors, were 0.2 eV from measured ones on average, but both in gaps of over 3.5 eV were 0.8 too high; formation energies were 0.5 eV off for Schottky and Frenkel pairs, nearly all in halides, and a like calculation of neutral oxygen vacancies was 0.8 eV off."}, "notes": ["The remaining notes are on the crystal's structure and ground state.", "The gap in r²SCAN is typically 20 to 30% too narrow, by our tests."], "caution": "Some of these results are doubtful; see the notes after them.", "structure": {"cell": {"a": 5.784, "b": 6.968, "c": 9.387}, "sites": [["Ba", "2a", 0, 0.1201, 0], ["Ba", "2a", 0, 0.1442, 0.3676], ["Si", "2a", 0, 0.5804, 0.9072], ["Si", "2a", 0, 0.6001, 0.4712], ["Si", "2a", 0, 0.9475, 0.6903], ["Si", "4b", 0.2493, 0.6639, 0.1887], ["N", "2a", 0, 0.4235, 0.6031], ["N", "2a", 0, 0.5818, 0.0973], ["N", "2a", 0, 0.8014, 0.8386], ["N", "2a", 0, 0.8242, 0.5327], ["N", "4b", 0.2383, 0.0947, 0.6982], ["N", "4b", 0.2469, 0.554, 0.3611]], "relaxed_in": "r²SCAN", "starting_structure": "a calculated one from the Materials Project"}, "values": {"host_band_gap_eV": 4.13, "stable_charges": [0, -1, -2, -3], "further_charges_may_be_stable": true, "transition_levels": [{"charges": "0/-1", "above_valence_band_eV": 0.97, "below_conduction_band_eV": 3.16}, {"charges": "-1/-2", "above_valence_band_eV": 2.39, "below_conduction_band_eV": 1.74}, {"charges": "-2/-3", "above_valence_band_eV": 4.01, "below_conduction_band_eV": 0.12}], "formation_energy_with_fermi_level_at_valence_band_top_eV": {"0": 4.0, "-1": 4.97, "-2": 7.36, "-3": 11.37, "-4": 16.39}, "formation_energy_with_fermi_level_in_mid_gap_eV": 2.91, "growth_for_these_energies": {"favours_the_defect": "most", "chemical_potentials_from_elements_at_0_K_eV": {"Ni": 0.0, "Si": -1.83}, "in_equilibrium_with": ["N₂ gas at 1000 K and 1 bar", "elemental Ni", "solid BaSiN₂ from the Materials Project"]}, "unpaired_electrons": {"0": null, "-1": 3, "-2": 2, "-3": 1}, "capture_of_a_carrier": {"charge_before": -2, "captures": "hole", "zero_phonon_line_eV": 2.39, "relaxation_energy_eV": 0.66, "mean_phonon_energy_meV": 82, "huang_rhys_factor": 8.1, "classical_barrier_to_nonradiative_capture_eV": 1.11, "emission_peak_if_radiative_eV": 1.72, "emission_width_at_300_K_eV": 0.57}}, "ground_state": {"method": "r²SCAN", "program": "our DFT code", "energy_above_hull_meV_per_atom": 0, "magnetic_order": "none"}, "notes_on_the_results": {"notes": ["Charges from +2 to −4 were calculated, in a supercell of 120 atoms whose images lie 11.7 Å apart. There, at one mean-value k-point, away from Γ, VASP relaxed 35 defect structures with PBEsol, and then, with r²SCAN, the best at each charge that the defect held. A relaxation stops, often at its first step in the second functional, once it is predicted to gain under 4 meV more in the first or 8 meV in the second, and that gain is counted. One that runs out of steps may have up to 50 meV left. The size correction (after Kumagai and Oba) uses a static permittivity of 10.2 to 12.2 by axis. Of three sites it is on the one that is lowest at a charge of −2, by 0.22 and 1.33 eV in PBEsol. Its other charges were started only there, and on another site its levels may differ. Of the four sites that Si has, only three were calculated.", "Aligned by the mean electrostatic potential, HSE06's valence-band top lies 0.63 eV below r²SCAN's, and its conduction-band bottom 0.23 eV above r²SCAN's, whose gap is 3.27 eV with the supercell's settings. Unless it is said below, a deep level stays put while those edges move, so its depth changes by that edge's shift.", "At a charge of −2, with two unpaired electrons and 81% of the atoms' spin on one Ni, it has 4 N at 1.85 to 2.03 Å, where Si had 4 N at 1.69 to 1.79 Å. At a charge of −3, with one unpaired electron and 85% of the atoms' spin on one Ni, it has 4 N at 1.88 to 2.22 Å, where Si had 4 N at 1.69 to 1.79 Å, and lies 0.3 Å off the site. At a charge of −1, with three unpaired electrons and 66% of the atoms' spin on one Ni, it has 4 N at 1.79 to 1.96 Å, where Si had 4 N at 1.69 to 1.79 Å. At a charge of 0, with four unpaired electrons and 52% of the atoms' spin on one Ni, it has 4 N at 1.80 to 1.93 Å, where Si had 4 N at 1.69 to 1.79 Å. At a charge of +2, it has 4 N at 1.69 to 1.90 Å, where Si had 4 N at 1.69 to 1.79 Å.", "At a charge of −2 the defect can capture a hole from the valence-band top, which frees 2.39 eV. The atoms then move, by 1.8 amu^½ Å in mass-weighted distance, and give 0.66 eV to phonons, so the emission peaks at 1.72 eV. Of that relaxation, 0.23 eV is the correction for the cell's size, mostly for the ions' polarisation beyond it. The motion and its forces are only those within the cell. By the forces that set off that motion, the phonons' mean energy is 82 meV, and so the Huang–Rhys factor is 8.1. That makes the band 0.55 eV wide at half its height in the cold, and 0.57 eV at 300 K. The two states' parabolas cross 1.1 eV up, which is the classical barrier to capture without light. Any error in HSE06's gap passes into these energies. Stiff modes rule the phonons' mean energy, so the Huang–Rhys factor is a lower bound. This isn't the light of a transition within Ni's own d or f shells, which wasn't calculated. The hole is taken from its band's edge, though by this method it first traps itself in this crystal, by 0.42 eV, which would lower the zero-phonon line by as much. In our tests in GaN, this method's emission peaks were 0.15 to 0.9 eV too low.", "Where Ni has a partly filled d or f shell, its levels are less sure, since r²SCAN misplaces such a shell. The spin isn't settled, since with two unpaired electrons the charge of 0 lies only about 0.01 eV higher than with four. At a charge of +2 a state with two unpaired electrons lay lowest in PBEsol, but had some of its charge in a band. So the one that was kept, with no unpaired electrons, may be an excited state, and that charge more stable than it seems. That near the conduction-band bottom, and at so high a charge, (−2/−3) may not lie in the gap at all, given the error of the correction for the cell's size.", "These further numbers aren't settled. A state at a charge of +1 isn't counted, since some of the charge is in a band. If it is counted, then by r²SCAN's own states, at +2, +1, 0, −1, −2, −3 and −4, the metastable (+2/+1) lies 0.52 eV above the valence-band top. A carrier in a wide orbital is counted from its band edge there, and moves with it from r²SCAN to HSE06. The energy of so spread a hole depends on the cell. At its one k-point, the perfect crystal's highest filled level lies 0.00 eV below the valence-band top.", "The energy at a charge of +2 turns on whether one of its orbitals shifts with a band edge from r²SCAN to HSE06, so neither that nor its levels are settled. Whether a charge more positive than 0 is stable isn't known, since that turns on an energy that this method can't give.", "These numbers aren't settled, and are only for information. With the Fermi level at the valence-band top, the formation energy came out at 3.54 eV at a charge of +2. Counted from the valence-band top, the runs put the level (+2/0) at 0.23 eV.", "N₂ is taken as no richer than at 1000 K and 1 bar, and all else is at 0 K. With the Fermi level less than 0.45 eV below the conduction-band bottom its energy is below zero, so it would form until it had pushed the Fermi level back.", "At a charge of −4, where it isn't stable, the last carriers may be the band's own, which only so small a cell holds near the defect. The size correction reaches 2.5 eV, so the energy at a charge of −4 is less sure. The level (−2/−3) lies inside r²SCAN's own conduction band, and would leave the gap if it moved with that edge to HSE06's. Only the nearest neighbours are listed, so longer bonds may be left out. HSE06 often makes so wide a gap too narrow, by a few tenths of an eV or, in the widest, by over 2 eV, so levels may lie further from one edge or both than is given, and one just inside the true gap may be missed. The edges' error also passes into the formation energies of charged states, and of those with a shallow or localised carrier."]}, "run_times": {"this_property": ["Our DFT code, r²SCAN single point (30 atoms, 24 k-points): 14 s on 4 vCPUs (AMD EPYC).", "Our DFT code, HSE06 single point with band energies (30 atoms, 18 k-points, bands at 2 k-points): 1.9 min on 16 vCPUs (AMD EPYC).", "Our DFT code, r²SCAN single point with band energies (30 atoms, 75 k-points, bands at 4 k-points): 9 s on 16 vCPUs (AMD EPYC).", "Our DFT code, r²SCAN DFPT Γ-point phonons, permittivity and Born charges with their ground state (30 atoms, 24 k-points, further k-points of its own for the field's response): 82 s on 16 vCPUs (AMD EPYC).", "pydefect, finite-size charge corrections, 40 runs: 2 to 5 s each on 4 vCPUs (AMD EPYC), summing to 1.8 min.", "Its runs, timed or not, include those on the perfect crystal, and any on an element, but not those behind its hull of competing phases."]}}